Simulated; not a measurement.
{"formula": "Cu5P", "space_group": "C2/m", "property": "relaxed structure and formation energy", "method": {"name": "r²SCAN", "program": "dft", "known_error": "On alloys and other crystals with few anions or none in our tests, it missed measured formation enthalpies by 0.05 eV per atom and volumes by 1.5% on average. Its competing phases and elements may have used any of our builds. Put on one zero, their energies agreed within 0.13 meV per atom in nine of ten, but about one magnetic run in fifty ended in another state."}, "notes": ["A learned potential took the relaxation's first steps, and DFT finished it. No distortion of lower symmetry was looked for, except any that an order of spins or orbitals brings, so the crystal may be unstable against one.", "The hull is built from a list of measured and predicted phases of these elements, in the same method. Most of those were relaxed by a learned potential and then loosely by DFT, which in a few left the potential's cell as it was.", "In our tests the cohesive energies of 22 transition metals missed by 0.4 eV per atom on average, and a compound carries its elements' errors in proportion.", "The states at the Fermi level are averaged over about 0.1 eV.", "A label such as Cu1 counts that element's sites, in the structure's order.", "The formation energy is relative to fcc Cu and black P (measured enthalpies usually start from red P or else from white P, which lies higher)."], "values": {"formation_energy_eV_per_atom": 0.044, "energy_above_hull_meV_per_atom": 105, "cohesive_energy_eV_per_atom": 3.77, "band_gap_eV": 0.0, "states_at_fermi_level_per_eV_per_atom": 0.32, "unenhanced_sommerfeld_coefficient_mJ_per_K2_per_mol_of_atoms": 0.76, "density_g_per_cm3": 8.27, "volume_Å3_per_atom": 11.67, "magnetic_order": "none", "dimensions_of_bonding": 3, "is_polar": false, "nearest_neighbours_Å": {"Cu–P": 2.5, "Cu–Cu": 2.51}, "neighbours": {"Cu1": "10 Cu (4 at 2.51, 4 at 2.53 and 2 at 2.63 Å) and 2 P at 2.57 Å", "Cu2": "2 P at 2.50 Å and 10 Cu at 2.53 to 2.63 Å", "Cu3": "9 Cu at 2.51 to 2.59 Å and 3 P (2 at 2.53 and 1 at 2.63 Å)", "P": "12 Cu at 2.50 to 2.63 Å [PCu₁₂ cuboctahedron]"}, "lowest_mixture_of_other_formulas": [{"formula": "Cu2P", "space_group": "Fm-3m", "share_of_atoms": 0.5, "formation_energy_eV_per_atom": -0.123, "structure_is_from": "Alexandria"}, {"formula": "Cu", "share_of_atoms": 0.5}], "energy_above_that_mixture_meV_per_atom": 105}, "structure": {"cell": {"a": 4.35, "b": 7.848, "c": 4.29, "beta": 107.07}, "sites": [["Cu", "2a", 0, 0, 0], ["Cu", "4g", 0, 0.3355, 0], ["Cu", "4h", 0, 0.1651, 0.5], ["P", "2d", 0, 0.5, 0.5]], "relaxed_in": "r²SCAN", "before_relaxation": {"source": "a calculated one from the Alexandria database", "space_group": "C2/m", "cell": {"a": 4.471, "b": 7.724, "c": 4.466, "beta": 110.11}, "sites": [["Cu", "2a", 0, 0, 0], ["Cu", "4g", 0, 0.3357, 0], ["Cu", "4h", 0, 0.167, 0.5], ["P", "2d", 0, 0.5, 0.5]]}}, "notes_on_the_results": {"notes": ["Through its 2 P, Cu1 shares corners with 22 Cu (Cu–P–Cu 59 to 180°). Through its 2 P, Cu2 shares an edge with 1 Cu, and corners with 20 Cu (Cu–P–Cu 59 to 180°). Through its 3 P, Cu3 shares edges with 3 Cu, and corners with 27 Cu (Cu–P–Cu 59 to 180°).", "Another structure of this formula, one from Alexandria in space group Cmmm, lies 41 meV per atom below the crystal. That structure has a formation energy of 0.003 eV per atom and 11.6 Å³ per atom, and is listed with 6 atoms in its primitive cell. On its own mesh of k-points, that structure's gap is zero in r²SCAN.", "No lower state came from starting with parallel or opposed spins."]}, "run_times": {"relaxation_and_ground_state": ["The learned potential PET-MAD, first guess at the structure, which DFT may not use (6 atoms): 11 s on 4 vCPUs (AMD EPYC).", "r²SCAN single point, 6 runs (6 atoms): from 12 s (135 k-points, spin-polarised) to 33 s (1,350 k-points) on 4 vCPUs (Intel Xeon), summing to 2.0 min.", "r²SCAN single point, 4 runs (12 atoms, 256 k-points, spin-polarised, light settings): 8 to 22 s each on 16 vCPUs (Intel Xeon), summing to 61 s.", "r²SCAN relaxation, 2 runs (6 atoms): 7 s (1,350 k-points, 6 steps) and 15 s (576 k-points, 8 steps) on 16 vCPUs.", "r²SCAN single point with band energies (6 atoms, 600 k-points, bands at 847 k-points): 14 s on 16 vCPUs (Intel Xeon).", "Together these used 35 vCPU-minutes."]}}